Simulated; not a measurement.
{"material": "PtS₂ on PtTeS", "family": "stacked monolayers of transition-metal dichalcogenides", "design": {"first": "PtTeS", "second": "PtS2"}, "what": "The band offsets of one monolayer on another. The barrier for an electron is the second sheet's conduction edge less the first's, and for a hole the first's valence edge less the second's. Where a sheet's two faces are of different elements, the one named last faces the other sheet. A polar sheet's free structure may be given either way up. No sheet's stability was tested. Structures are Cartesian, in Å.", "method": "Each free sheet is relaxed in r²SCAN+rVV10 within its structure type, after a rough relaxation in PBEsol. Its band edges against the vacuum are HSE06's, with r²SCAN's shift by spin–orbit coupling. A slightly strained common cell, relaxed in r²SCAN+rVV10, adds the dipole that joining makes. It stands for a twisted or incommensurate stack, on which the spacing and binding depend. The sheets' mixing of states and screening of each other are left out, as are excitons, and an alloy is one ordered cell. All is in VASP, without spin polarisation.", "check_against_measurements": {"summary": "Five measured barriers for electrons, all between dichalcogenides of Mo, W or Pt, were missed by 0.07 eV on average, and the difference between two that share a sheet by 0.13 eV, against 0.29 for predicting no change. Three are differences of excitons' energies that neglect their binding, so are probably too small (Baranowski 2017, Catanzaro 2023, Zhao 2024), one is converted from a valence offset (Li 2021, with Goryca 2019's gaps), and the only one from tunnelling spectra was missed by 0.26 eV (Zhang 2025). No polar sheet, no sheet of Zr, Hf or Pd, and no gap or binding energy was checked.", "properties": {"barrier for electrons": {"bar": "missed, with only five measured junctions and four independent changes, where it asks for six of each (their error in a change was 0.13 eV, against 0.29 for predicting none)", "least_change_taken_as_resolved": "0.3 eV"}}, "failed": {"barrier for holes": "an error in a change of 1.12 eV, against a bar of 0.35 and 1.07 for predicting no change, mostly through three doubtful measurements among nine"}}, "first": {"name": "PtTeS", "formula": "PtTeS", "structure_type": "octahedra, like CdI₂", "edges_against_the_facing_vacuum_eV": {"r2SCAN": {"valence": -6.576, "conduction": -5.498}, "HSE06": {"valence": -6.78, "conduction": -5.339}, "HSE06_with_spin_orbit_shift": {"valence": -6.597, "conduction": -5.367}}, "edges_in_this_cell's_zone": ["Γ", "K"], "gap_eV": 1.23, "least_direct_gap_eV": 1.786, "vacuum_rise_from_far_to_facing_side_eV": 1.621, "before_relaxing": {"symbols": ["S", "Pt", "Te"], "cell": [[3.4463, 0.0, 0.0], [-1.72315, 2.984583, 0.0], [0.0, 0.0, 17.243592]], "positions": [[-0.0, 1.989722, 7.0], [0.0, 0.0, 8.359818], [1.72315, 0.994861, 10.243592]]}, "relaxed": {"symbols": ["S", "Pt", "Te"], "cell": [[3.755893, 0.0, 0.0], [-1.877947, 3.252699, 0.0], [0.0, 0.0, 16.6527]], "positions": [[-0.0, 2.168466, 7.0], [-0.0, 0.0, 8.208981], [1.877947, 1.084233, 9.6527]]}}, "second": {"name": "PtS2", "formula": "PtS2", "structure_type": "octahedra, like CdI₂", "edges_against_the_facing_vacuum_eV": {"r2SCAN": {"valence": -6.638, "conduction": -4.574}, "HSE06": {"valence": -7.033, "conduction": -4.344}, "HSE06_with_spin_orbit_shift": {"valence": -6.944, "conduction": -4.323}}, "edges_in_this_cell's_zone": ["0.49 Å⁻¹ from Γ", "0.46 Å⁻¹ from Γ"], "gap_eV": 2.621, "least_direct_gap_eV": 2.742, "vacuum_rise_from_far_to_facing_side_eV": -0.0, "before_relaxing": {"symbols": ["S", "Pt", "S"], "cell": [[3.4463, 0.0, 0.0], [-1.72315, 2.984583, 0.0], [0.0, 0.0, 16.719636]], "positions": [[-0.0, 1.989722, 7.0], [0.0, 0.0, 8.359818], [1.72315, 0.994861, 9.719636]]}, "relaxed": {"symbols": ["S", "Pt", "S"], "cell": [[3.526141, 0.0, 0.0], [-1.76307, 3.053728, 0.0], [0.0, 0.0, 16.491463]], "positions": [[-0.0, 2.035818, 7.0], [-0.0, 0.0, 8.245732], [1.76307, 1.017909, 9.491463]]}}, "alignment": "type I, with both carriers lowest in PtTeS", "barriers_from_first_into_second_eV": {"electron": 0.922, "hole": 0.469}, "stack": {"principal_strains": [[-0.0114, -0.0114], [0.0118, 0.0118]], "spacing_A": 3.256, "rigid_binding_meV_per_A2": 15.23, "rise_of_second_sheet_by_the_dipole_eV": -0.122, "before_relaxing": {"symbols": ["S", "Pt", "Te", "S", "Pt", "Te", "S", "Pt", "Te", "S", "Pt", "Te", "S", "Pt", "Te", "S", "Pt", "Te", "S", "Pt", "Te", "S", "Pt", "Te", "S", "Pt", "Te", "S", "Pt", "Te", "S", "Pt", "Te", "S", "Pt", "Te", "S", "Pt", "S", "S", "Pt", "S", "S", "Pt", "S", "S", "Pt", "S", "S", "Pt", "S", "S", "Pt", "S", "S", "Pt", "S", "S", "Pt", "S", "S", "Pt", "S", "S", "Pt", "S", "S", "Pt", "S", "S", "Pt", "S", "S", "Pt", "S"], "cell": [[12.863097, 0.0, 0.0], [-6.431547, 11.139769, 0.0], [0.0, 0.0, 22.546163]], "positions": [[-1.071923, 9.28314, 9.6527], [-3.215773, 9.283141, 8.443719], [-2.143848, 7.426512, 7.0], [-1.071924, 5.569884, 9.6527], [-3.215773, 5.569884, 8.443719], [-2.143849, 3.713256, 7.0], [2.143851, 7.426512, 9.6527], [1e-06, 7.426512, 8.443719], [1.071926, 5.569884, 7.0], [5.359625, 9.28314, 9.6527], [3.215776, 9.283141, 8.443719], [4.2877, 7.426512, 7.0], [2.14385, 3.713256, 9.6527], [1e-06, 3.713256, 8.443719], [1.071925, 1.856627, 7.0], [5.359625, 5.569884, 9.6527], [3.215775, 5.569884, 8.443719], [4.2877, 3.713256, 7.0], [-4.287698, 7.426512, 9.6527], [6.43155, 7.426512, 8.443719], [7.503474, 5.569884, 7.0], [2.14385, -0.0, 9.6527], [0.0, 0.0, 8.443719], [-5.359622, 9.28314, 7.0], [5.359624, 1.856628, 9.6527], [3.215775, 1.856628, 8.443719], [4.287699, -1e-06, 7.0], [8.575399, 3.713256, 9.6527], [6.431549, 3.713256, 8.443719], [7.503474, 1.856627, 7.0], [8.575398, -0.0, 9.6527], [6.431549, -0.0, 8.443719], [1.071926, 9.28314, 7.0], [-1.071924, 1.856628, 9.6527], [9.647323, 1.856628, 8.443719], [10.719248, -1e-06, 7.0], [7.236285, 5.882702, 15.546163], [7.731019, 7.882148, 14.300431], [5.752082, 7.310877, 13.0547], [8.225753, 2.455081, 15.546163], [8.720487, 4.454526, 14.300431], [6.74155, 3.883256, 13.0547], [2.783675, 10.167229, 15.546163], [9.709956, 1.026905, 14.300431], [7.731018, 0.455635, 13.0547], [3.773143, 6.739608, 15.546163], [4.267878, 8.739053, 14.300431], [2.28894, 8.167783, 13.0547], [4.762612, 3.311987, 15.546163], [5.257346, 5.311432, 14.300431], [3.278409, 4.740162, 13.0547], [-0.679467, 11.024134, 15.546163], [6.246814, 1.883811, 14.300431], [4.267877, 1.312541, 13.0547], [0.310002, 7.596513, 15.546163], [0.804736, 9.595958, 14.300431], [-1.174201, 9.024688, 13.0547], [1.29947, 4.168892, 15.546163], [1.794205, 6.168337, 14.300431], [-0.184733, 5.597067, 13.0547], [2.288939, 0.741271, 15.546163], [2.783673, 2.740716, 14.300431], [0.804736, 2.169446, 13.0547], [-3.15314, 8.453418, 15.546163], [-2.658405, 10.452863, 14.300431], [-4.637343, 9.881593, 13.0547], [-2.163671, 5.025797, 15.546163], [-1.668937, 7.025242, 14.300431], [9.215223, 6.453972, 13.0547], [11.688894, 1.598176, 15.546163], [-0.679468, 3.597621, 14.300431], [10.204691, 3.026351, 13.0547], [6.246816, 9.310324, 15.546163], [0.31, 0.17, 14.300431], [4.762613, 10.738499, 13.0547]]}, "relaxed": {"symbols": ["S", "Pt", "Te", "S", "Pt", "Te", "S", "Pt", "Te", "S", "Pt", "Te", "S", "Pt", "Te", "S", "Pt", "Te", "S", "Pt", "Te", "S", "Pt", "Te", "S", "Pt", "Te", "S", "Pt", "Te", "S", "Pt", "Te", "S", "Pt", "Te", "S", "Pt", "S", "S", "Pt", "S", "S", "Pt", "S", "S", "Pt", "S", "S", "Pt", "S", "S", "Pt", "S", "S", "Pt", "S", "S", "Pt", "S", "S", "Pt", "S", "S", "Pt", "S", "S", "Pt", "S", "S", "Pt", "S", "S", "Pt", "S"], "cell": [[12.863097, 0.0, 0.0], [-6.431547, 11.139769, 0.0], [0.0, 0.0, 22.407829]], "positions": [[-1.070162, 9.288241, 9.689346], [-3.217858, 9.284099, 8.476687], [-2.146142, 7.426478, 7.003178], [-1.082819, 5.569422, 9.698672], [-3.216848, 5.569579, 8.478652], [10.718524, 3.713903, 7.004284], [2.143559, 7.417224, 9.695657], [-6e-05, 7.425341, 8.474224], [1.072545, 5.567598, 7.003604], [5.362295, 9.27959, 9.707652], [3.217103, 9.283503, 8.477744], [4.287753, 7.424287, 7.001645], [2.141719, 3.712777, 9.707262], [-0.000112, 3.711558, 8.480849], [1.07193, 1.856151, 7.005762], [5.359649, 5.567902, 9.707563], [3.215988, 5.568386, 8.478712], [4.289033, 3.712564, 7.000837], [8.571032, 7.431233, 9.702516], [6.430543, 7.42714, 8.479114], [7.501896, 5.5705, 7.0], [2.146256, 0.007217, 9.70575], [-0.000411, 0.0006, 8.483216], [-5.361789, 9.283442, 7.003756], [5.365835, 1.861682, 9.70305], [3.214996, 1.856576, 8.479962], [-2.143415, 11.141244, 7.003675], [8.573316, 3.713999, 9.707365], [6.431971, 3.713601, 8.478579], [7.505064, 1.858876, 7.001909], [8.582217, -0.005077, 9.70005], [6.432312, 0.001145, 8.476404], [1.072864, 9.283194, 7.003681], [-1.073134, 1.855421, 9.710331], [9.648857, 1.85725, 8.480603], [4.2885, 11.140026, 7.005435], [7.238082, 5.881539, 15.406804], [7.731022, 7.882689, 14.180581], [5.753344, 7.310417, 12.954393], [8.225197, 2.454645, 15.406272], [8.720775, 4.453201, 14.179949], [6.739398, 3.884253, 12.954906], [2.785173, 10.168203, 15.406142], [9.710039, 1.026849, 14.178212], [7.722998, 0.460232, 12.96444], [3.775975, 6.741139, 15.406766], [4.269301, 8.740609, 14.180765], [2.290757, 8.175989, 12.967072], [4.762299, 3.313367, 15.407152], [5.258295, 5.311633, 14.180122], [3.28328, 4.741894, 12.955097], [-0.682365, 11.026541, 15.407829], [6.245904, 1.88485, 14.181894], [4.263657, 1.310296, 12.958664], [0.309818, 7.59486, 15.407573], [0.804037, 9.596532, 14.187261], [-1.175989, 9.019761, 12.973725], [1.300101, 4.16964, 15.405122], [1.796127, 6.167573, 14.182906], [-0.175993, 5.597458, 12.965248], [2.287541, 0.742032, 15.405182], [2.783819, 2.740417, 14.179413], [0.807111, 2.169044, 12.953611], [-3.152408, 8.452377, 15.40703], [-2.660121, 10.453276, 14.183287], [-4.640594, 9.875062, 12.956233], [-2.163673, 5.020934, 15.406324], [-1.669427, 7.022778, 14.18571], [-3.645559, 6.448062, 12.961501], [11.686931, 1.597819, 15.403568], [-0.679035, 3.59671, 14.178162], [10.20465, 3.027163, 12.950913], [6.249006, 9.312447, 15.405712], [0.309604, 0.170938, 14.17696], [4.760654, 10.74177, 12.95472]]}}, "run_times": ["r²SCAN+rVV10 relaxation of a free sheet in VASP, on 8×8 k-points (3 atoms): 341 s on 16 vCPUs (Intel Xeon).", "r²SCAN and HSE06 bands of a free sheet in VASP, on 12×12 k-points (3 atoms): 122 s on 16 vCPUs (AMD EPYC).", "r²SCAN bands of a free sheet with spin–orbit coupling in VASP, on 24×24 k-points (3 atoms): 206 s on 16 vCPUs (Intel Xeon).", "r²SCAN+rVV10 relaxation of a free sheet in VASP, on 9×9 k-points (3 atoms): 196 s on 16 vCPUs (Intel Xeon).", "r²SCAN and HSE06 bands of a free sheet in VASP, on 18×18 k-points (3 atoms): 285 s on 16 vCPUs (AMD EPYC).", "r²SCAN bands of a free sheet with spin–orbit coupling in VASP, on 36×36 k-points (3 atoms): 313 s on 16 vCPUs (AMD EPYC).", "r²SCAN+rVV10 search for the stack's spacing in VASP, on 2×2 k-points (75 atoms): 2,980 s on 60 vCPUs (AMD EPYC).", "r²SCAN+rVV10 relaxation of the stack in VASP, on 2×2 k-points (75 atoms): 1,294 s on 60 vCPUs (AMD EPYC).", "r²SCAN+rVV10 energy and dipole of the stack in VASP, on 2×2 k-points (75 atoms): 934 s on 60 vCPUs (AMD EPYC).", "r²SCAN+rVV10 energy and dipole of the stack's lower sheet in VASP, on 2×2 k-points (36 atoms): 306 s on 60 vCPUs (AMD EPYC).", "r²SCAN+rVV10 energy and dipole of the stack's upper sheet in VASP, on 2×2 k-points (39 atoms): 330 s on 60 vCPUs (Intel Xeon)."]}